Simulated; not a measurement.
{"formula": "Ti4Cu2In5", "space_group": "P2/m", "property": "plasma frequency and Fermi velocity", "method": {"name": "r²SCAN", "program": "The DFT code and BoltzTraP2 26.3.1", "known_error": "In our tests on 28 metals, its plasma frequencies missed the measured ones by 13% in the median and were mostly too high, most of all in the magnets Fe and FeSn, at 1.7 and 2.6 times the measured."}, "notes": ["BoltzTraP2 interpolated the bands from 736 irreducible k-points. The sums over the Fermi surface are at 300 K, without spin–orbit coupling. The plasma frequency is Drude's, unscreened. All electrons are taken to have one mean free path λ, which isn't calculated. Correlations that make electrons heavier are left out.", "These are the figures of the magnetic order that is given, and can change much with that order.", "The remaining notes are on the crystal's structure and ground state.", "r²SCAN can give a metal moments that are too large, or that the real one lacks, and can choose the wrong order."], "structure": {"cell": {"a": 7.317, "b": 3.073, "c": 8.986, "beta": 94.08}, "sites": [["Ti", "2m", 0.2876, 0, 0.5668], ["Ti", "2m", 0.3078, 0, 0.1464], ["Cu", "2n", 0.4257, 0.5, 0.3707], ["In", "1b", 0, 0.5, 0], ["In", "2n", 0.0425, 0.5, 0.3333], ["In", "2n", 0.3497, 0.5, 0.8589]], "relaxed_in": "r²SCAN", "starting_structure": "a calculated one from the Alexandria database"}, "values": {"plasma_frequency_eV": 2.13, "rms_fermi_velocity_1e5_m_per_s": 2.81, "resistivity_times_mean_free_path_1e-16_ohm_m2": 31.9, "lowest_plasma_frequency_eV": 1.48, "highest_plasma_frequency_eV": 2.84, "resistivity_times_mean_free_path_along_best_axis_1e-16_ohm_m2": 19.8, "resistivity_times_mean_free_path_along_worst_axis_1e-16_ohm_m2": 61.1}, "ground_state": {"method": "r²SCAN", "program": "dft", "energy_above_hull_meV_per_atom": 41, "magnetic_order": "antiferromagnetic"}, "notes_on_the_results": {"notes": ["The plasma frequency is 2.84 eV along b, 1.85 at 2° from a and 1.48 at 2° from the normal to the ab plane, with a root mean square of 2.13. On their own k-mesh, these sums have 0.40 states per eV and atom at the Fermi level.", "The resistivity times λ is 19.8 × 10⁻¹⁶ Ω m² along b, 37.0 at 5° from a and 61.1 at 5° from the normal to the ab plane, with a harmonic mean of 31.9."]}, "run_times": {"this_property": ["r²SCAN single point with band energies, 5 runs (11 atoms, 440 k-points, spin-polarised): from 64 s (bands at 105 k-points) to 1.8 min (bands at 736 k-points) on 16 vCPUs (AMD EPYC), summing to 6.8 min.", "BoltzTraP2, band interpolation and Boltzmann transport, 3 runs (11 atoms, 14 bands): from 4 s (105 irreducible k-points) to 6 s (736 irreducible k-points) on 4 vCPUs (Intel Xeon), summing to 15 s.", "Together these used 1.8 vCPU-hours."]}}